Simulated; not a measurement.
{"formula": "Ca2BiVO6", "space_group": "Cmc2_1", "property": "Bader charges", "method": {"name": "r²SCAN, with Bader's analysis of the density", "program": "our DFT code", "known_error": "In our tests on over 100 crystals, our DFT code's and VASP's mean charges of an element differed by 0.01 e in the median, and by about 0.3 e at most, in perchlorates, where our DFT code's match a calculation with all the electrons."}, "notes": ["Sites are numbered by element in the order of the structure's list, and are given only where an element's atoms differ by 0.05 e or more.", "A Bader charge is not an oxidation state: in a salt it's usually smaller, and in an alloy it also counts how the atoms share the space.", "Our own script averages the atoms' charges, and gives any maximum of the density on a bond between two like atoms of a non-metal or metalloid to those atoms.", "The values leave out spin–orbit coupling."], "structure": {"cell": {"a": 8.877, "b": 11.937, "c": 5.545}, "sites": [["Ca", "8b", 0.1965, 0.1064, 0], ["Bi", "4a", 0, 0.4099, 0.0139], ["V", "4a", 0, 0.1836, 0.4523], ["O", "4a", 0, 0.0534, 0.3216], ["O", "4a", 0, 0.1825, 0.7621], ["O", "8b", 0.1525, 0.496, 0.7532], ["O", "8b", 0.1559, 0.2475, 0.3343]], "relaxed_in": "r²SCAN", "starting_structure": "a calculated one from the Materials Project"}, "values": {"mean_charges_e": {"Ca": 1.62, "Bi": 1.9, "V": 2.22, "O": -1.23}, "charges_of_unlike_sites_e": {"O1": -1.18, "O2": -1.2, "O3": -1.33, "O4": -1.16}, "mean_basin_volumes_Å3": {"Ca": 12.1, "Bi": 20.2, "V": 7.6, "O": 15.8}}, "ground_state": {"method": "r²SCAN", "program": "our DFT code", "energy_above_hull_meV_per_atom": 0, "magnetic_order": "none"}, "notes_on_the_results": {"notes": ["The remaining notes are on the crystal's structure and ground state.", "Without spin–orbit coupling, a wide gap in r²SCAN of an oxide of Bi is typically within about 10% of the measured edge of absorption."]}, "run_times": {"this_property": ["Our DFT code, r²SCAN single point with Bader charges (20 atoms, 175 k-points): 15 s on 16 vCPUs (AMD EPYC)."]}}